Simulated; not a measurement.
{"formula": "C7H5ONS", "space_group": "P2_1", "property": "spin–orbit splittings at the band edges", "method": {"name": "r²SCAN with spin–orbit coupling", "program": "dft", "known_error": "In our tests on 11 semiconductors with no atom heavier than tellurium, r²SCAN's split-off energies were typically 5% under the measured ones (in Carrier and Wei, arXiv:cond-mat/0403409), while its gaps are usually too narrow, and its spin splittings have had only one test against measurement (Sakano et al., arXiv:1205.3005)."}, "notes": ["The bands, and so the gap, were made self-consistent with spin–orbit coupling, with no atom moved.", "Coordinates of k are in the reciprocal axes of the conventional cell.", "The remaining notes are on the crystal's structure and ground state.", "In a crystal of molecules, the gap in r²SCAN+rVV10 was typically 35 to 45% narrower than by G₀W₀ in our tests."], "values": {"r²SCAN_gap_without_the_coupling_eV": 3.38, "r²SCAN_gap_with_the_coupling_eV": 3.38, "valence_top_at": "zone-boundary point k = (0.5, 0, −0.5)", "conduction_bottom_at": "Γ", "valence_spin_splitting_meV": 0, "valence_spin_splitting_coefficient_α_eV_Å": "under 0.05", "conduction_spin_splitting_meV": 0, "conduction_spin_splitting_coefficient_α_eV_Å": "under 0.05"}, "structure": {"cell": {"a": 4.307, "b": 8.89, "c": 8.272, "beta": 92.06}, "sites": [["C", "2a", 0.0525, 0, 0.1856], ["C", "2a", 0.0716, 0.7346, 0.6832], ["C", "2a", 0.0767, 0.1555, 0.198], ["C", "2a", 0.1173, 0.4136, 0.7114], ["C", "2a", 0.2431, 0.6492, 0.5769], ["C", "2a", 0.2666, 0.493, 0.5909], ["C", "2a", 0.356, 0.0771, 0.991], ["H", "2a", 0.0575, 0.8558, 0.6742], ["H", "2a", 0.1345, 0.2926, 0.7234], ["H", "2a", 0.3626, 0.7047, 0.4806], ["H", "2a", 0.3488, 0.3048, 0.0597], ["H", "2a", 0.4048, 0.4324, 0.5056], ["O", "2a", 0.2243, 0.9529, 0.0577], ["N", "2a", 0.2674, 0.1984, 0.075], ["S", "2a", 0.4178, 0.5648, 0.1657]], "relaxed_in": "r²SCAN+rVV10", "starting_structure": "a measured one from the Crystallography Open Database"}, "ground_state": {"method": "r²SCAN+rVV10", "program": "dft", "energy_above_hull_meV_per_atom": 226, "magnetic_order": "none"}, "notes_on_the_results": {"notes": ["Without the coupling, neither edge is a threefold level that lies clear of the other bands, so no split-off energy is given.", "Spins at the valence edge: the band's two branches lie within 1 meV of each other. Near the zone-boundary point k = (0.5, 0, −0.5) they have no splitting that is linear in k, or one with a coefficient under 0.05 eV Å. The fit gives about 0.029, which is too small to be resolved here.", "Spins at the conduction edge: the band's two branches lie within 1 meV of each other. Near Γ they have no splitting that is linear in k, or one with a coefficient under 0.05 eV Å."]}, "run_times": {"this_property": ["r²SCAN single point (30 atoms, 45 k-points): 16 s on 4 vCPUs (Intel Xeon).", "r²SCAN single point (30 atoms, 126 k-points): 16 s on 16 vCPUs (AMD EPYC).", "r²SCAN single point with band energies, 3 runs (30 atoms, 45 k-points): from 7 s (bands at 10 k-points) to 15 s (bands at 92 k-points) on 16 vCPUs (AMD EPYC), summing to 32 s.", "r²SCAN+SOC single point with band energies (30 atoms, 45 k-points, with a search for the band edges over many further k-points): 50 s on 16 vCPUs (AMD EPYC).", "Together these used 27 vCPU-minutes."]}}